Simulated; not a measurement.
{"material": "amorphous Ge₄₄Te₃₂Se₂₄", "nominal_atomic_percent": {"Ge": 44.0, "Se": 24.0, "Te": 32.0}, "how_its_cells_were_made": "A learned potential (a NEP) cooled 6 melts of about 100 atoms (starting temperature 1200 K) at 0.7 to 2.1 K/ps, under 0.3 GPa, and another, PET-MAD, annealed them. VASP, in r²SCAN+rVV10 without spin, then relaxed each glass's atoms and volume at 0 K. The melts were cooled under a load, which was chosen to bring six trial glasses near their measured densities. So fast a quench leaves more disorder than a real glass has, and the composition may really crystallise or unmix.", "cell": "Number 2 of 6. One cell's values scatter about the glass's.", "atoms_in_the_cell": {"Ge": 44, "Se": 24, "Te": 32}, "structure": {"method": "A learned potential's quench, last relaxed in r²SCAN+rVV10 by our DFT code.", "cubic_cell_side_angstrom": 14.343, "positions_angstrom": {"Ge": [[13.65, 11.86, 7.34], [9.5, 1.9, 0.25], [7.0, 9.56, 4.4], [6.94, 10.66, 6.67], [3.93, 6.28, 2.49], [0.78, 8.85, 9.06], [2.77, 4.35, 10.65], [11.45, 5.0, 2.86], [2.8, 6.74, 12.21], [12.05, 4.03, 9.72], [11.97, 10.39, 1.22], [4.61, 13.0, 3.06], [11.35, 7.65, 12.51], [12.43, 13.41, 13.87], [2.42, 11.37, 12.09], [8.84, 7.25, 7.13], [13.94, 0.84, 7.78], [3.43, 10.56, 14.32], [12.39, 3.7, 6.25], [2.03, 12.29, 9.37], [8.36, 0.44, 11.6], [13.78, 9.84, 11.44], [0.09, 2.84, 13.03], [11.2, 10.8, 4.76], [10.62, 13.53, 2.5], [14.24, 7.69, 0.64], [1.46, 5.77, 5.34], [9.53, 2.28, 4.57], [2.56, 0.76, 0.89], [4.62, 7.43, 6.76], [7.06, 13.06, 7.41], [6.15, 11.42, 10.83], [6.29, 3.34, 12.74], [10.2, 12.35, 9.81], [6.68, 7.06, 13.93], [6.03, 9.02, 9.8], [3.23, 1.85, 4.11], [5.46, 6.01, 8.83], [9.51, 6.08, 11.48], [8.13, 3.91, 1.07], [5.36, 1.53, 9.42], [3.79, 0.37, 6.05], [5.81, 10.06, 0.72], [10.98, 5.75, 6.39]], "Se": [[12.65, 0.05, 1.82], [5.47, 13.05, 9.18], [1.45, 10.71, 7.38], [6.89, 7.33, 5.57], [11.96, 2.77, 4.03], [5.77, 3.94, 0.87], [7.26, 9.36, 13.26], [10.69, 3.92, 11.67], [1.25, 1.33, 2.96], [13.07, 10.72, 3.31], [4.03, 12.46, 5.32], [8.88, 0.88, 2.48], [10.17, 12.94, 4.75], [4.82, 9.8, 7.64], [11.93, 10.26, 6.96], [8.83, 5.86, 14.04], [9.24, 13.71, 7.94], [7.67, 2.13, 10.1], [11.33, 9.74, 11.35], [5.06, 0.99, 2.77], [13.78, 13.6, 5.82], [7.35, 0.91, 13.71], [8.3, 12.32, 11.57], [10.07, 11.85, 0.87]], "Te": [[0.56, 0.25, 13.25], [0.3, 5.06, 1.74], [2.32, 3.8, 14.15], [12.56, 6.83, 4.55], [8.68, 4.74, 3.57], [7.9, 5.13, 8.47], [0.22, 3.04, 10.35], [13.96, 7.02, 12.33], [9.57, 8.91, 4.12], [2.68, 7.95, 0.46], [8.53, 9.74, 8.58], [0.57, 3.08, 6.55], [6.27, 1.14, 6.61], [12.54, 4.05, 0.18], [3.07, 7.99, 4.48], [11.11, 2.22, 8.05], [13.68, 12.64, 9.84], [6.86, 11.98, 2.23], [14.02, 10.99, 14.07], [3.9, 4.3, 4.7], [2.44, 12.23, 1.8], [4.01, 3.8, 8.31], [5.48, 6.09, 11.73], [11.99, 6.46, 8.81], [3.06, 9.13, 10.67], [10.92, 0.35, 11.35], [10.96, 8.05, 0.8], [6.25, 7.79, 2.14], [2.37, 0.44, 8.25], [1.86, 6.62, 8.02], [4.74, 12.74, 12.61], [3.84, 2.19, 12.03]]}}, "density": {"method": "The volume that VASP's r²SCAN+rVV10 gave after the learned potential's quench.", "known_error": "It was about 4% under the measured density in 32 chalcogenide glasses and films.", "g_per_cm3": 5.16}, "thermal_conductivity": {"method": "Calculated by the harmonic theory of Allen and Feldman, in r²SCAN+rVV10 without spin, by our plane-wave PAW DFT code. That relaxed the cell's atoms again at its volume, to 0.003 eV/Å, and found its force constants by perturbation theory, at 300 eV and Γ. They were interpolated to 4×4×4 wavevectors. The long-ranged forces of the Born charges are left out in this cell, where the filled and empty levels at that k-point, which may be a defect's, lie within 0.5 eV, and the levels there are smeared by 0.05 eV. A mode's diffusivity sums its couplings to the others by the heat flux, and we gave that sum's delta function a Gaussian's standard deviation of 0.35 meV, which is four spacings of the lower half of the modes. The modes have Bose–Einstein statistics, and the structure is frozen at every temperature. Anharmonicity, the long free paths of sound waves, any electrons' heat and a film's interfaces are left out.", "known_error": "It usually reads low, and it failed its check on changes. For about 35 chalcogenide glasses and films at room temperature, it gave a median of about 0.75 of the measured value, and 0.6 to 1.15 for eight in ten. Most bulk selenides read about 0.7, as did Ge₂Sb₂Te₅, the best-measured film, while one laboratory's films and two Te-rich glasses mostly read high. It followed the changes among bulk Ge–Ga–Se glasses, but among like tellurides it did worse than assuming none. Other temperatures are unchecked, and many such glasses soften or crystallise below 600 K.", "at_300_k_w_per_m_k": 0.171, "along_x_y_and_z_at_300_k_w_per_m_k": [0.15, 0.18, 0.183], "by_temperature_w_per_m_k": {"100 K": 0.157, "150 K": 0.165, "200 K": 0.168, "250 K": 0.17, "300 K": 0.171, "400 K": 0.172, "500 K": 0.172, "600 K": 0.172}}, "notes_on_the_results": {"remarks": ["2 of the 6 melts showed Bragg peaks at first, and ended amorphous only when cooled again, faster."]}, "run_times": ["r²SCAN+rVV10 relaxation, perturbation theory and Allen–Feldman sums in our DFT code (100 atoms): 787 s on 16 vCPUs (AMD EPYC)."]}